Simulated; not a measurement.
{"formula": "Cs2Na3Cl5", "space_group": "Immm", "property": "band gap", "method": {"name": "HSE06, without phonons or spin–orbit coupling, but for the values that name the coupling", "program": "dft"}, "structure": {"cell": {"a": 4.438, "b": 5.489, "c": 24.918}, "sites": [["Cs", "4i", 0, 0, 0.3902], ["Na", "2a", 0, 0, 0], ["Na", "4i", 0, 0, 0.2156], ["Cl", "2d", 0.5, 0, 0.5], ["Cl", "4i", 0, 0, 0.1077], ["Cl", "4j", 0.5, 0, 0.2781]], "relaxed_in": "r²SCAN+rVV10", "starting_structure": "a calculated one from the Open Quantum Materials Database"}, "values": {"band_gap_eV": 5.78, "gap_type": "direct", "valence_top_at": "Γ", "conduction_bottom_at": "Γ", "least_direct_gap_eV": 5.78, "band_gap_with_spin_orbit_eV": 5.75}, "ground_state": {"method": "r²SCAN+rVV10", "program": "dft", "energy_above_hull_meV_per_atom": 61, "band_gap_eV": 4.89, "magnetic_order": "none"}, "notes_on_the_results": {"notes": ["The gap with spin–orbit coupling is HSE06's, less the 0.03 eV that the coupling takes from the gap in r²SCAN on this structure."], "on_the_method": {"known_error": "In our tests on ten ionic halides to which it gave 4 to 6 eV, HSE06 was 1.1 to 2.6 eV narrower than the measured band gap."}}, "run_times": {"this_property": ["HSE06 single point with band energies (10 atoms, 25 k-points, bands at 6 k-points): 17 s on 16 vCPUs (Intel Xeon).", "r²SCAN single point, 2 runs (10 atoms): 11 s (35 k-points) and 21 s (144 k-points) on 4 vCPUs (Intel Xeon).", "r²SCAN single point with band energies, 2 runs (10 atoms, 35 k-points): 19 s (bands at 29 k-points) and 37 s (bands at 54 k-points) on 4 vCPUs (Intel Xeon).", "r²SCAN+SOC single point with band energies (10 atoms, 35 k-points, with a search for the band edges over many further k-points): 11 s on 16 vCPUs (Intel Xeon).", "Together these used 13 vCPU-minutes.", "Of these, the runs added for a study of the band edges with spin–orbit coupling (methods run: r²SCAN, r²SCAN+SOC) used 8.8 vCPU-minutes.", "A calculation may also rest on runs that weren't added for it."]}}